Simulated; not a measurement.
{"formula": "C5H11N2O5P", "space_group": "P-1", "property": "spin–orbit splittings at the band edges", "method": {"name": "r²SCAN with spin–orbit coupling", "program": "dft", "known_error": "In our tests on 11 semiconductors with no atom heavier than tellurium, r²SCAN's split-off energies were typically 5% under the measured ones (in Carrier and Wei, arXiv:cond-mat/0403409), while its gaps are usually too narrow, and its spin splittings have had only one test against measurement (Sakano et al., arXiv:1205.3005)."}, "notes": ["The bands, and so the gap, were made self-consistent with spin–orbit coupling, with no atom moved.", "The crystal has an inversion, which with time reversal keeps every level twofold, so no band's spins are split.", "Coordinates of k are in the reciprocal axes of the conventional cell.", "The remaining notes are on the crystal's structure and ground state.", "In a crystal of molecules, the gap in r²SCAN+rVV10 was typically 35 to 45% narrower than by G₀W₀ in our tests."], "values": {"r²SCAN_gap_without_the_coupling_eV": 3.74, "r²SCAN_gap_with_the_coupling_eV": 3.74, "valence_top_at": "zone-boundary point k = (0.5, 0.5, 0)", "conduction_bottom_at": "zone-boundary point k = (0.5, 0, 0.5)", "valence_spin_splitting_meV": 0, "valence_spin_splitting_coefficient_α_eV_Å": 0, "conduction_spin_splitting_meV": 0, "conduction_spin_splitting_coefficient_α_eV_Å": 0}, "structure": {"cell": {"a": 7.135, "b": 7.724, "c": 8.795, "alpha": 78.44, "beta": 72.47, "gamma": 68.8}, "sites": [["C", "2i", 0.0648, 0.1968, 0.0308], ["C", "2i", 0.1819, 0.0261, 0.0859], ["C", "2i", 0.2543, 0.1489, 0.7648], ["C", "2i", 0.3419, 0.9078, 0.9761], ["C", "2i", 0.3758, 0.9763, 0.8117], ["H", "2i", 0.0024, 0.3823, 0.8326], ["H", "2i", 0.0616, 0.7096, 0.8901], ["H", "2i", 0.1264, 0.3534, 0.3149], ["H", "2i", 0.1506, 0.982, 0.2133], ["H", "2i", 0.1725, 1.025, 0.4862], ["H", "2i", 0.2434, 0.4979, 0.2881], ["H", "2i", 0.2725, 0.207, 0.6408], ["H", "2i", 0.4222, 0.5171, 0.6495], ["H", "2i", 0.434, 0.6953, 0.1439], ["H", "2i", 0.4183, 0.3356, 0.056], ["H", "2i", 0.496, 0.8925, 0.7225], ["P", "2i", 0.2205, 0.7241, 0.5074], ["O", "2i", 0.0114, 0.2203, 0.4694], ["O", "2i", 0.1899, 0.4358, 0.2311], ["O", "2i", 0.2733, 0.6022, 0.6651], ["O", "2i", 0.2875, 0.9013, 0.4893], ["O", "2i", 0.3516, 0.6132, 0.3654], ["N", "2i", 0.1011, 0.2564, 0.8729], ["N", "2i", 0.4558, 0.7376, 0.0246]], "relaxed_in": "r²SCAN+rVV10", "starting_structure": "a measured one from the Crystallography Open Database"}, "ground_state": {"method": "r²SCAN+rVV10", "program": "dft", "energy_above_hull_meV_per_atom": 112, "magnetic_order": "none"}, "notes_on_the_results": {"notes": ["Without the coupling, neither edge is a threefold level that lies clear of the other bands, so no split-off energy is given."]}, "run_times": {"this_property": ["r²SCAN single point, 2 runs (48 atoms): 7 s (36 k-points) and 15 s (100 k-points) on 16 vCPUs (AMD EPYC).", "r²SCAN single point with band energies, 3 runs (48 atoms, 36 k-points): from 11 s (bands at 36 k-points) to 15 s (bands at 94 k-points) on 16 vCPUs (AMD EPYC), summing to 37 s.", "r²SCAN+SOC single point with band energies (48 atoms, 36 k-points, with a search for the band edges over many further k-points): 23 s on 16 vCPUs (AMD EPYC).", "Together these used 22 vCPU-minutes."]}}